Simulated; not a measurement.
{"formula": "MoNiRh2", "space_group": "Pmmn", "property": "Bader charges", "method": {"name": "r²SCAN, with Bader's analysis of the density", "program": "our DFT code", "known_error": "In our tests on over 100 crystals, our DFT code's and VASP's mean charges of an element differed by 0.01 e in the median, and by about 0.3 e at most, in perchlorates, where our DFT code's match a calculation with all the electrons."}, "notes": ["A Bader charge is not an oxidation state: in a salt it's usually smaller, and in an alloy it also counts how the atoms share the space.", "Our own script averages the atoms' charges, and gives any maximum of the density on a bond between two like atoms of a non-metal or metalloid to those atoms.", "Electrons between the atoms, as in an electride, count as an atom's unless the density has a maximum there."], "structure": {"origin_choice": 2, "cell": {"a": 4.242, "b": 5.397, "c": 4.642}, "sites": [["Mo", "2a", 0.25, 0.25, 0.1603], ["Ni", "2b", 0.25, 0.75, 0.1663], ["Rh", "4e", 0.25, 0.0029, 0.6784]], "relaxed_in": "r²SCAN", "starting_structure": "a calculated one from the Alexandria database"}, "values": {"mean_charges_e": {"Mo": 0.98, "Ni": -0.08, "Rh": -0.45}, "mean_basin_volumes_Å3": {"Mo": 12.6, "Ni": 10.9, "Rh": 14.8}}, "ground_state": {"method": "r²SCAN", "program": "our DFT code", "energy_above_hull_meV_per_atom": 0, "magnetic_order": "none"}, "run_times": {"this_property": ["Our DFT code, r²SCAN single point with Bader charges (8 atoms, 864 k-points): 31 s on 4 vCPUs (AMD EPYC)."]}}